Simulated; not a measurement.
{"property": "migration barrier of a dopant or an impurity", "host": "ZrO2", "host_structure": "monoclinic", "guest": "W", "defect": "interstitial W", "charge": 2, "unpaired_electrons": 0, "choice_of_charge": "A rough first look in r²SCAN tried the charges +6, +5, +4, +3 and +2. This one was taken as the lowest of those over part of the gap. It needn't be the stable one at a given Fermi level.", "definition": "The highest point of the lowest path that was found on which the guest can travel without end in at least one direction, counted from the defect's lowest form (a form is a relaxed local minimum), at a fixed charge and spin. As for diffusion in equilibrium, the path needn't pass through that form, though a guest that starts there has to get out of it first. The guest may take a host atom's site while that atom stays beside it (within 3.3 Å for the lowest form, unless the path has a lower one, and about 4.7 Å on the way, or 0.3 Å more in the larger cell). It leaves out the energy to form the defect, and any trapping at others.", "method": "Plane-wave PAW DFT in our DFT code, on the host's r²SCAN lattice, with the supercell fixed and all atoms free. Forms were relaxed from many starts and joined by climbing-image elastic bands, in r²SCAN at 420 eV, in 96 sites with one mean-value k-point. The search then went on from its low forms and hops in 240 sites with the Γ point. In all it took 175 relaxations and 131 bands in r²SCAN. r²SCAN's barrier is from single points on the deciding structures, at 520 eV with one mean-value k-point. HSE06's adds to each of those the change from r²SCAN to HSE06 in the 96-site cell, where both relaxed the forms and the bands. HSE06 had no search of its own. The barrier has no spin polarisation. Single points at 420 eV, with the searches' k-points, then tested the lowest form and the highest saddle against r²SCAN's triplet and, if that lay under 2.5 eV above, against a start with opposite spins. Warnings about magnetism can come from those. A charged cell has a uniform background, and no correction, which would nearly cancel in a barrier. There is no zero-point, thermal, spin–orbit or added dispersion term.", "known_errors": "Against measured barriers of interstitials, r²SCAN missed 13 in covalent semiconductors, mostly silicon, by 0.11 eV on average (at worst 0.75 too low); 5 of H, Li and He in TiO₂, SnO₂ and In₂O₃ by 0.42 eV on average (at worst 1.15 too low); and 10 loosely measured ones, most in nitrides, by 0.43 eV on average (at worst 1.15 too low). HSE06 did about as well. None was of a halogen or in HfO₂, ZrO₂ or Al₂O₃, and a measured barrier can include trapping or be along a harder direction. The search can miss a lower form or path. A second one, with other random starts and twice the effort, moved 3 of 97 barriers by over 0.1 eV. VASP, on the same structures, came within 0.02 eV of 18 r²SCAN barriers of closed-shell defects in hosts with a gap, on average, and 0.11 at worst.", "migration_barrier_eV": {"r2SCAN": 3.08, "HSE06": 3.2}, "r2SCAN_barrier_is_for_travel": "along [1 0 1]", "directions": {"about": "These are r²SCAN's as relaxed, and those by extent count from form A. Directions and planes are in the conventional cell, and stand for their equivalents, which together may span more dimensions than one path does. All but the lowest had a lighter search, and so are upper bounds.", "r2SCAN_barriers_by_extent_of_travel_eV": {"along [1 0 1]": 3.07, "in all three dimensions": 3.19}}, "path": {"about": "Structures and energies here are r²SCAN's as relaxed, before the final single points, and energies count from form A. A letter stands for all of a form's copies by symmetry, and a hop may be taken either way. Up to five of the lowest forms are listed, with those on the path. Other atoms than those named may lie well off their sites.", "forms": {"A": {"r2SCAN_energy_eV": 0.0, "is": "W between the sites. Nearest to the guest are 7 O at 2.05 to 2.29 Å and 1 Zr at 2.55 Å."}, "B": {"r2SCAN_energy_eV": 0.05, "is": "W between the sites. Nearest to the guest are 7 O at 2.05 to 2.24 Å."}, "C": {"r2SCAN_energy_eV": 0.32, "is": "W between the sites. Nearest to the guest are 4 O at 2.02 to 2.07 Å and 2 O at 2.29 to 2.31 Å."}, "D": {"r2SCAN_energy_eV": 1.7, "is": "W 0.7 Å from a site of Zr, with a displaced Zr atom 2.5 Å from it. Nearest to the guest are 6 O at 1.89 to 2.33 Å."}, "E": {"r2SCAN_energy_eV": 1.79, "is": "W 0.3 Å from a site of Zr, with a displaced Zr atom 2.5 Å from it. Nearest to the guest are 7 O at 1.95 to 2.28 Å."}, "F": {"r2SCAN_energy_eV": 2.07, "is": "W between the sites, with a displaced Zr atom 2.7 Å from it. Nearest to the guest are 5 O at 1.87 to 2.28 Å."}}, "hops": [{"hop": 1, "between": ["A", "C"], "largest_moves": "W by 0.9 Å", "r2SCAN_energies_along_it_eV": [0.0, 0.19, 0.38, 0.42, 0.32]}, {"hop": 2, "between": ["A", "B"], "largest_moves": "W by 0.7 Å", "r2SCAN_energies_along_it_eV": [0.0, 0.18, 0.46, 0.18, 0.05]}, {"hop": 3, "between": ["B", "D"], "largest_moves": "W by 2.5 Å and Zr by 1.8 Å", "r2SCAN_energies_along_it_eV": [0.05, 1.09, 1.54, 2.56, 3.07, 2.91, 2.07, 1.98, 1.7], "is_the_highest": true, "its_moments_or_occupations_change_on_the_way": true}, {"hop": 4, "between": ["F", "D"], "largest_moves": "W by 0.9 Å", "r2SCAN_energies_along_it_eV": [2.07, 2.2, 2.3, 1.93, 1.7]}, {"hop": 5, "between": ["B", "F"], "largest_moves": "W by 1.4 Å and Zr by 1.3 Å", "r2SCAN_energies_along_it_eV": [0.05, 0.7, 2.04, 2.7, 2.52, 2.07]}], "a_sequence_of_hops_that_repeats": [1, 1, 2, 3, 4, 5, 2], "at_the_highest_saddle": "Nearest to the guest are 4 O at 1.90 to 2.08 Å."}, "r2SCAN_as_relaxed_by_sites_in_the_supercell_eV": {"96": 3.18, "240": 3.07, "96, for the larger cell's form and saddle": 3.18}, "structures": {"about": "The cells are the host's r²SCAN ones. The atoms are those within 4.5 Å of the guest, in Å from it, as r²SCAN relaxed them. The saddle needn't lie beside the lowest form.", "space_group": "P2_1/c (14)", "conventional_cell_ang": [[5.154, 0.0, 0.0], [0.0, 5.226, 0.0], [-0.872, 0.0, 5.259]], "supercell_ang": [[-3.41, 10.451, -10.518], [3.41, 10.451, 10.518], [14.59, 0.0, 5.259]], "lowest_form": ["W 0.00 0.00 0.00", "O 0.84 1.21 -1.42", "O -1.55 -1.21 0.69", "O 1.30 -1.62 -0.48", "O 0.40 1.77 1.15", "O -0.87 -0.93 -1.73", "O 0.71 -0.65 1.99", "O -1.84 1.31 0.36", "Zr -1.10 0.41 2.27", "Zr 2.57 0.01 -1.12", "Zr -0.49 2.73 -0.67", "Zr -0.49 -2.80 -0.62", "Zr -2.77 -0.05 -1.05", "O -1.57 1.59 -2.29", "Zr -0.02 0.45 -3.34", "Zr 2.03 -2.23 1.53", "O 3.18 1.48 0.32", "O 1.73 -0.63 -3.02", "O 0.31 -3.35 1.25", "O 3.60 -1.08 0.56", "Zr 2.04 3.02 1.53", "O 1.24 3.74 -0.34", "O -2.09 -1.15 3.30", "O -0.15 1.12 3.95", "O -3.90 -1.56 -0.33", "Zr -3.20 -2.23 1.60", "O 2.67 1.53 2.96", "O -2.61 1.63 3.07", "O -2.08 -3.84 0.36", "O -1.57 4.12 0.58", "Zr 1.60 0.02 4.20"], "highest_saddle": ["W 0.00 0.00 0.00", "O 0.19 -1.19 -1.46", "O 0.22 1.32 1.36", "O -0.52 -1.42 1.24", "O 0.75 1.36 -1.38", "O -2.17 1.00 0.61", "Zr 2.45 0.07 -0.94", "Zr -1.00 2.53 -0.39", "Zr -1.50 0.27 2.53", "Zr -0.56 0.33 -3.04", "Zr -0.98 -2.94 -0.25", "O -2.60 -1.65 -0.55", "O 2.10 -0.85 2.24", "O 2.53 -1.89 -0.57", "O -1.67 1.88 -2.29", "O 3.22 1.05 0.53", "Zr 0.93 -2.32 2.79", "Zr -3.85 -0.16 0.19", "O -3.17 -0.79 2.16", "O -2.22 -0.83 -3.21", "Zr 1.78 -2.53 -2.53", "O -0.25 3.88 1.14", "O -0.69 -1.22 3.82", "O 0.23 -3.86 1.36", "Zr 0.89 2.88 2.81", "O 0.66 -3.92 -1.29", "O 2.85 -0.73 -2.99", "O -0.24 1.33 4.02", "Zr 1.75 2.96 -2.52", "O 0.19 4.03 -1.50", "O 1.08 1.43 -3.94", "O 0.63 -1.32 -4.10", "O 3.43 1.70 -2.10", "O 2.54 3.56 -0.58", "O 2.60 1.79 3.09", "O -1.68 -3.46 -2.17", "Zr 3.76 0.23 2.42", "O -2.60 1.81 3.17", "O -2.74 3.52 -0.57"]}, "warnings_in_any_run_including_those_set_aside": {"cutoff_below_recommended": "The cutoff of 420 eV is below the recommended 500 eV.", "changed_orbitals": "An atom's p, d or f electrons moved to other orbitals or atoms between two SCF runs.", "neb_electronic_states": "The barrier may be based on energies from two different electronic states.", "neb_end_point": "The first end point is at least 0.299 eV higher than another geometry on the same side of the energy maximum, so the barrier from this end point is underestimated.", "lost_moment": "An atom or the cell lost its initial magnetic moment."}, "run_times": ["a first look at one charge, with several r²SCAN relaxations side by side, in our DFT code (97 atoms): 659 s on 16 vCPUs (AMD EPYC).", "a stretch of the search, which is many r²SCAN relaxations and elastic bands, in our DFT code, 6 runs (97 to 241 atoms): 1,628 to 7,362 s each on 16 vCPUs (AMD EPYC).", "r²SCAN single point, in our DFT code, 3 runs (97 atoms): 22 to 28 s each on 16 vCPUs (AMD EPYC).", "r²SCAN single point, at the higher cutoff and on the finer mesh, in our DFT code, 5 runs (241 atoms): 85 to 102 s each on 16 vCPUs (AMD EPYC).", "relaxations in r²SCAN and then in HSE06, in our DFT code, 2 runs (97 atoms): 107 to 123 s each on 16 vCPUs (AMD EPYC).", "elastic bands in r²SCAN and then in HSE06, with their ends' relaxations, in our DFT code, 3 runs (97 atoms): 1,276 to 1,750 s each on 16 vCPUs (AMD EPYC).", "HSE06 single point, in our DFT code (97 atoms): 84 s on 16 vCPUs (AMD EPYC).", "r²SCAN single points that test a closed shell against spin-polarised states, in our DFT code (241 atoms): 308 s on 16 vCPUs (AMD EPYC).", "r²SCAN and HSE06 single points that test a closed shell against spin-polarised states, in our DFT code, 2 runs (97 atoms): 538 to 596 s each on 16 vCPUs (AMD EPYC)."]}